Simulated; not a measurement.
{"material": "amorphous As₃₁Ge₂₄Se₃₇Te₈", "family": "infrared chalcogenide glasses", "design": {"base": "Se", "second": "As", "second_percent": 31, "third": "Ge", "third_percent": 24, "fourth": "Te", "fourth_percent": 8}, "nominal_atomic_percent": {"As": 31.0, "Ge": 24.0, "Se": 37.0, "Te": 8.0}, "method": "One cell of this glass, which learned potentials quenched from the melt and DFT then relaxed. One cell's values scatter about the glass's. The melts were cooled under a load, which was chosen to bring six trial glasses near their measured densities. So fast a quench leaves more disorder than a real glass has, and the composition may really crystallise or unmix. VASP then calculated the cells in r²SCAN+rVV10 at one k-point, without spin. A cell counts as relaxed if no force is over 0.15 eV/Å. A learned potential proposes how the ions follow a strain or a field, and directions in which it slides are pinned. That can leave one cell's modulus a fifth too high. The moduli are Voigt's averages, an upper bound. Neighbours are counted within 0.4 Å of the sum of their covalent radii but not across four-membered rings, and their means are over the atoms. The mean bond length averages each kind of bond's median. The formation energy is from the elements' crystals and molecules, whose runs had their own cutoff and k-meshes, with no correction. The electrons' responses are plain r²SCAN's. The spectrum is of independent electrons on a finer mesh, with the empty bands raised by HSE06's shift. Tauc's line is fitted where α is 100,000 to 400,000 per cm. The index is at 1550 nm, from that spectrum alone. The index leaves out the defects' absorption, below the Tauc gap or under 0.25 eV in r²SCAN. A nearly gapless cell's index can be a fifth from the others'.", "check_against_measurements": {"summary": "Against measurements on chalcogenide films and glasses, this method's mean error, and its root-mean-square error in a change, were: density 3% low and 4% (32 cases, and 1 with no value); Young's modulus 14% low and 20% (32 cases); index 7% high and 11% (18 cases); dielectric constant κ 4% high and 24% (8 cases, and 2 with no value); Tauc gap 22% low and 29% (27 cases). Over amorphous materials of all sorts, they were 1% high and 2% for 50 bond lengths, and 1% high and 13% for 53 coordination numbers. Between like materials the Tauc gap did no better than predicting no change. There were too few cases to judge dielectric constant κ. No formation energy or thermal conductivity was compared.", "properties": {"density": {"bar": "met", "least_change_taken_as_resolved": "10%"}, "Young's modulus": {"bar": "missed, with an error in a change of 20%, against a bar of 13% and 44% for predicting no change", "least_change_taken_as_resolved": "22%"}, "refractive index": {"bar": "missed, with an error in a change of 11%, against a bar of 3.5% and 22% for predicting no change", "least_change_taken_as_resolved": "13%"}, "mean bond length": {"bar": "missed, with an error in a change of 2.7% among films, against a bar of 2% and 22% for predicting no change", "least_change_taken_as_resolved": "4%"}, "mean coordination number": {"bar": "missed, with an error in a change of 13% (15% among films), against a bar of 10% and 69% for predicting no change", "least_change_taken_as_resolved": "17%"}}, "failed": {"Tauc gap, between like materials": "an error in a change of 29%, against a bar of 9% and 24% for predicting no change"}}, "atoms_in_the_cell": {"As": 32, "Ge": 25, "Se": 38, "Te": 8}, "density_g_per_cm3": 4.703, "youngs_modulus_gpa": 22.124, "mean_coordination": 2.777, "mean_bond_length_angstrom": 2.461, "formation_energy_ev_per_atom": -0.046, "static_dielectric_constant": 14.837, "refractive_index": 3.298, "tauc_gap_ev": 0.842, "bulk_modulus_gpa": 17.92, "shear_modulus_gpa": 8.547, "electronic_dielectric_constant": 9.766, "hse06_gap_between_levels_at_gamma_ev": 1.028, "failures": [], "structure_from_the_learned_potential": {"cubic_cell_side_angstrom": 14.265, "positions_angstrom": {"As": [[6.014, 12.335, 4.566], [12.794, 9.785, 3.372], [13.715, 7.542, 2.72], [8.834, 0.272, 10.012], [10.337, 12.923, 0.353], [11.176, 9.99, 12.859], [2.8, 3.874, 7.107], [10.456, 7.781, 9.67], [11.287, 4.377, 11.035], [14.19, 10.766, 1.528], [12.262, 12.14, 13.356], [6.085, 0.761, 7.353], [2.08, 13.188, 10.375], [2.985, 5.456, 12.851], [1.95, 9.045, 9.363], [7.517, 5.853, 4.844], [10.596, 4.915, 0.591], [2.69, 1.246, 9.576], [9.542, 6.168, 11.352], [5.915, 12.31, 0.607], [12.953, 1.631, 13.165], [11.942, 5.777, 9.158], [3.395, 3.038, 13.447], [1.946, 4.858, 9.257], [9.747, 7.863, 3.14], [10.436, 6.98, 13.472], [0.147, 0.575, 0.562], [5.724, 4.064, 4.516], [7.806, 10.659, 5.286], [13.353, 1.208, 2.764], [1.104, 2.879, 10.583], [8.88, 10.627, 12.036]], "Ge": [[7.235, 0.058, 3.73], [14.016, 4.55, 8.138], [5.12, 5.486, 11.532], [3.744, 7.521, 8.299], [3.756, 1.182, 11.772], [12.451, 13.802, 11.509], [11.663, 6.201, 5.845], [4.618, 3.792, 1.264], [12.754, 4.08, 13.963], [4.726, 9.36, 11.604], [0.85, 5.464, 4.747], [6.735, 2.814, 10.994], [3.287, 11.147, 8.756], [0.618, 11.302, 7.185], [8.287, 13.899, 7.695], [7.671, 9.548, 13.949], [1.71, 10.813, 3.23], [6.792, 1.966, 5.301], [4.509, 11.852, 2.588], [13.087, 13.436, 5.712], [9.812, 0.567, 5.906], [11.576, 6.337, 2.368], [10.823, 1.082, 0.013], [1.557, 2.564, 0.837], [6.308, 8.683, 5.766]], "Se": [[5.135, 11.329, 10.468], [7.208, 6.87, 7.027], [14.061, 12.593, 10.167], [8.985, 2.751, 5.526], [2.471, 8.666, 11.671], [13.88, 6.784, 6.53], [3.005, 6.024, 6.058], [10.64, 8.277, 5.383], [10.698, 9.786, 2.086], [3.722, 9.639, 2.645], [6.842, 4.378, 12.802], [0.303, 4.571, 1.155], [8.7, 12.84, 12.835], [7.654, 10.973, 1.624], [9.475, 13.538, 3.929], [13.22, 5.462, 12.071], [3.955, 6.054, 0.693], [2.622, 13.581, 12.721], [11.084, 13.944, 9.541], [10.549, 4.869, 7.486], [4.973, 3.871, 9.76], [4.757, 13.303, 6.344], [11.197, 2.041, 2.175], [4.258, 9.374, 6.752], [2.568, 13.062, 3.15], [6.054, 0.655, 11.758], [8.274, 7.33, 0.269], [13.408, 2.407, 9.347], [0.623, 3.261, 6.124], [12.043, 1.242, 6.229], [12.925, 13.151, 3.31], [9.277, 2.307, 13.149], [8.537, 2.654, 9.454], [5.29, 9.278, 13.878], [6.04, 7.42, 3.743], [11.771, 4.676, 4.08], [1.049, 13.612, 6.368], [0.982, 9.775, 5.2]], "Te": [[12.304, 9.377, 10.585], [7.996, 11.322, 7.787], [6.666, 0.467, 1.253], [7.039, 3.851, 2.234], [12.134, 11.437, 6.933], [0.223, 8.412, 0.4], [3.022, 2.635, 2.99], [6.114, 7.602, 10.311]]}}, "structure_relaxed_by_dft": {"cubic_cell_side_angstrom": 14.273, "positions_angstrom": {"As": [[5.877, 12.385, 4.402], [12.701, 9.936, 3.354], [13.707, 7.676, 2.869], [8.763, 0.039, 9.94], [10.613, 13.065, 0.299], [11.459, 10.341, 12.887], [2.687, 3.481, 7.42], [10.169, 7.912, 9.993], [11.288, 4.461, 10.964], [13.934, 10.873, 1.345], [12.522, 12.588, 13.09], [5.969, 0.738, 7.291], [2.169, 12.913, 10.609], [2.965, 5.611, 12.564], [2.069, 9.046, 9.493], [7.437, 5.966, 4.655], [10.699, 5.011, 0.687], [2.683, 0.96, 9.747], [9.52, 6.102, 11.596], [5.97, 12.418, 0.466], [13.023, 1.808, 13.362], [11.774, 6.118, 9.206], [3.222, 3.101, 13.373], [1.596, 4.461, 9.439], [9.756, 7.835, 3.288], [10.542, 7.082, 13.581], [0.107, 0.729, 0.773], [5.666, 4.066, 4.426], [7.641, 10.694, 5.052], [13.28, 1.316, 2.971], [0.944, 2.435, 10.782], [9.097, 10.772, 12.072]], "Ge": [[7.136, 0.104, 3.664], [13.719, 4.427, 8.097], [5.175, 5.418, 11.393], [3.887, 7.571, 8.356], [3.741, 1.051, 11.97], [12.582, 13.775, 10.829], [11.8, 6.237, 5.924], [4.562, 3.976, 1.041], [12.83, 4.172, 14.029], [4.954, 9.301, 11.663], [1.033, 5.283, 4.892], [6.736, 2.678, 10.962], [3.388, 11.127, 8.881], [0.732, 11.199, 7.143], [8.144, 13.834, 7.591], [7.93, 9.682, 14.023], [1.534, 11.065, 2.95], [6.721, 1.969, 5.264], [4.406, 11.996, 2.338], [13.094, 13.447, 5.856], [9.722, 0.556, 5.907], [11.629, 6.393, 2.497], [10.876, 1.254, 0.088], [1.547, 2.685, 0.932], [6.101, 8.766, 5.574]], "Se": [[5.305, 11.258, 10.447], [7.214, 7.077, 6.824], [14.248, 12.117, 10.183], [8.92, 2.76, 5.552], [2.692, 8.562, 11.801], [14.038, 6.614, 6.776], [3.165, 5.61, 6.367], [10.943, 8.371, 5.381], [10.619, 9.724, 2.062], [3.466, 9.838, 2.216], [6.755, 4.254, 12.776], [0.369, 4.741, 1.166], [8.846, 12.986, 12.916], [7.742, 11.224, 1.617], [9.379, 13.571, 3.908], [13.31, 5.341, 12.001], [4.002, 6.228, 0.383], [2.631, 13.486, 12.999], [10.846, 13.311, 9.223], [10.427, 5.121, 7.508], [5.08, 3.779, 9.626], [4.64, 13.278, 6.239], [11.14, 2.114, 2.328], [4.096, 9.402, 6.705], [2.498, 13.275, 2.917], [6.061, 0.55, 11.802], [8.384, 7.427, 0.377], [13.225, 1.581, 9.709], [0.618, 3.054, 6.149], [11.946, 1.211, 6.337], [12.928, 13.224, 3.446], [9.361, 2.448, 13.152], [8.547, 2.434, 9.443], [5.551, 9.421, 13.93], [5.853, 7.428, 3.569], [11.927, 4.693, 4.174], [1.054, 13.604, 6.547], [1.025, 9.952, 4.965]], "Te": [[12.364, 9.18, 10.715], [7.926, 11.233, 7.575], [6.62, 0.586, 1.178], [6.952, 4.001, 2.15], [12.249, 11.344, 7.017], [0.169, 8.446, 0.48], [3.132, 2.905, 2.989], [6.39, 7.543, 10.426]]}}, "run_times": ["melt and quench on a learned NEP in LAMMPS, and an anneal on PET-MAD-S 1.6, 6 runs (97 to 103 atoms): 934 to 1,550 s each on 4 vCPUs (AMD EPYC).", "r²SCAN+rVV10 relaxation in VASP, 6 runs (97 to 103 atoms): 401 to 1,738 s each on 16 vCPUs (AMD EPYC, Intel Xeon).", "r²SCAN response to a field in VASP, with no result: 6,370 s on 16 vCPUs (AMD EPYC).", "r²SCAN+rVV10 elastic constants in VASP, 6 runs (97 to 103 atoms): 598 to 1,075 s each on 16 vCPUs (AMD EPYC, Intel Xeon).", "HSE06 levels in VASP, 4 runs (97 to 103 atoms): 198 to 289 s each on 16 vCPUs (AMD EPYC, Intel Xeon).", "r²SCAN optical spectrum in VASP, 4 runs (97 to 103 atoms): 414 to 701 s each on 16 vCPUs (AMD EPYC, Intel Xeon).", "r²SCAN response to a field in VASP, 3 runs (97 to 103 atoms): 1,223 to 2,360 s each on 16 vCPUs (AMD EPYC, Intel Xeon).", "r²SCAN+rVV10 force constants in VASP, 3 runs (97 to 103 atoms): 558 to 725 s each on 16 vCPUs (AMD EPYC)."]}